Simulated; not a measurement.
{"formula": "Cs3K2YF9", "space_group": "P-3m1", "property": "electric field gradients and quadrupole couplings", "method": {"name": "r²SCAN", "program": "dft", "known_error": "In our tests on 74 crystals, none a known magnet or with a U, 83 quadrupole couplings lay typically 10% from the measured ones, but small ones can be far off, and in four salts with nearly degenerate d orbitals Fe's Mössbauer splittings were mostly 1.6 to 3 times too large."}, "notes": ["The gradients are for atoms at rest. Vzz is the tensor's principal value of largest size. A coupling is the size of eQVzz/h, for the isotope's tabulated quadrupole moment Q (Stone, IAEA, INDC(NDS)-0833, 2021). A site's number counts its element's sites in the structure's order.", "The gradients are those of the magnetic state, whose order, uneven filling of the orbitals or slight distortion can give a site a gradient or an asymmetry that the structure's symmetry forbids. Where it makes a site's atoms differ, the largest is given. An NQR line leaves out the hyperfine field of that order, which would split it.", "The remaining notes are on the crystal's structure and ground state.", "r²SCAN can give a metal moments that are too large, or that the real one lacks, and can choose the wrong order."], "caution": "Some of these results are doubtful; see the notes after them.", "structure": {"cell": {"a": 6.682, "c": 8.518}, "sites": [["Cs", "1a", 0, 0, 0], ["Cs", "2d", "1/3", "2/3", 0.3181], ["K", "2d", "1/3", "2/3", 0.8059], ["Y", "1b", 0, 0, 0.5], ["F", "3e", 0.5, 0, 0], ["F", "6i", 0.1518, 0.8482, 0.6479]], "relaxed_in": "r²SCAN", "starting_structure": "a calculated one from the Alexandria database"}, "values": {"sites": {"Cs1": {"Vzz_1e21_V_per_m2": 1.94, "asymmetry": 0.0, "isotope": "133Cs", "quadrupole_coupling_size_MHz": 0.161, "highest_NQR_line_MHz": 0.034}, "Cs2": {"Vzz_1e21_V_per_m2": 0.4, "asymmetry": 0.0, "isotope": "133Cs", "quadrupole_coupling_size_MHz": 0.034, "highest_NQR_line_MHz": 0.007}, "K": {"Vzz_1e21_V_per_m2": -0.77, "asymmetry": 0.0, "Vzz_axis": "along c", "isotope": "39K", "quadrupole_coupling_size_MHz": 1.12, "highest_NQR_line_MHz": 0.561}, "Y": {"Vzz_1e21_V_per_m2": -0.91, "asymmetry": 0.0}, "F1": {"Vzz_1e21_V_per_m2": 15.7, "asymmetry": 0.11}, "F2": {"Vzz_1e21_V_per_m2": -0.18, "asymmetry": 0.0}}}, "ground_state": {"method": "r²SCAN", "program": "dft", "energy_above_hull_meV_per_atom": 64, "magnetic_order": "ferromagnetic", "kind_of_order_is_decided_in_this_method": false}, "notes_on_the_results": {"notes": ["At Cs1, Cs2, Y, F1 and F2, a coarser mesh of k-points may change the gradient by up to a quarter, or by 0.04 × 10²¹ V/m² where it is small.", "The remaining notes are on the crystal's structure and ground state.", "The magnetic order is undecided, since the lowest states are too close to rank with confidence.", "The ground state's Fermi level lies less than 0.1 eV below a gap of about 7.1 eV, with 1 hole between them for every 15 atoms. The crystal's carriers and moments are those of holes in its anions' p bands. A functional without exact exchange spreads such holes too far, and so can a hybrid on the same symmetric structure. A real crystal would probably trap them, on single anions or in bonds between two, and not be a magnetic metal."]}, "run_times": {"this_property": ["r²SCAN single point with electric field gradients, 2 runs (15 atoms, spin-polarised): 42 s (288 k-points) and 98 s (800 k-points) on 16 vCPUs (Intel Xeon)."]}}